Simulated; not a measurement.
{"formula": "Rb3PmSb2Te6", "space_group": "C2/m", "property": "relaxed structure and formation energy", "method": {"name": "r²SCAN+rVV10", "program": "our DFT code"}, "notes": ["A learned potential took the relaxation's first steps, and DFT finished it. No distortion of lower symmetry was looked for, except any that an order of spins or orbitals brings, so the crystal may be unstable against one.", "The hull is built from a list of measured and predicted phases of these elements, in the same method. Most of those were relaxed by a learned potential and then loosely by DFT, which in a few left the potential's cell as it was.", "The density takes Pm's mass number as 145.", "A label such as Rb1 counts that element's sites, in the structure's order.", "The formation energy is relative to bcc Rb, double hcp Pm, rhombohedral Sb and trigonal Te.", "Our list of phases has no other structure of this formula, so none was compared.", "Pm is calculated as trivalent, with its 4f electrons held in the core, so their moment and levels are left out. Its PAW file is pslibrary's, regenerated with an added f projector that was set by agreement with VASP.", "Holding 4f in the core leaves false steps in formation energy from one lanthanide to the next. The energy above the hull mostly cancels these steps. A frozen 4f shell overstates the lanthanides' contraction. In our r²SCAN tests against measured cells, insulators' volumes were typically 2% too large with Pr or Nd and 1 to 2% too small with Dy to Tm, against 0.5% too large with Y, La or Lu.", "Promethium has no stable isotope, so this crystal is radioactive.", "The gap in r²SCAN+rVV10 is typically 20 to 30% too narrow, by our tests."], "values": {"formation_energy_eV_per_atom": -0.956, "energy_above_hull_meV_per_atom": 5, "band_gap_eV": 1.7, "gap_is_direct": false, "least_direct_gap_eV": 1.82, "density_g_per_cm3": 5.21, "volume_Å3_per_atom": 37.48, "magnetic_order_without_4f_moments": "none", "dimensions_of_bonding": 3, "is_polar": false, "nearest_neighbours_Å": {"Sb–Te": 3.09, "Pm–Te": 3.16, "Rb–Te": 3.6}, "neighbours": {"Rb1": "6 Te (2 at 3.60 and 4 at 3.65 Å) [RbTe₆ octahedron, angles 76 to 104°]", "Rb2": "6 Te (2 at 3.61, 2 at 3.64 and 2 at 3.65 Å) [RbTe₆ octahedron, angles 76 to 104°]", "Pm": "6 Te (2 at 3.16 and 4 at 3.17 Å) [PmTe₆ octahedron, angles 86 to 94°]", "Sb": "6 Te (2 at 3.09 and 4 at 3.10 Å) [SbTe₆ octahedron, angles 86 to 93°]", "Te1": "2 Sb at 3.10 Å, 1 Pm at 3.16 Å and 3 Rb (1 at 3.60 and 2 at 3.64 Å)", "Te2": "2 Sb at 3.09 and 3.10 Å, 1 Pm at 3.17 Å and 3 Rb (1 at 3.61 and 2 at 3.65 Å)"}, "lowest_mixture_of_other_formulas": [{"formula": "RbSbTe2", "space_group": "R-3m", "share_of_atoms": 0.667, "formation_energy_eV_per_atom": -0.606, "structure_is_by_analogy": true}, {"formula": "RbPmTe2", "space_group": "R-3m", "share_of_atoms": 0.333, "formation_energy_eV_per_atom": -1.67, "structure_is_by_analogy": true}], "energy_above_that_mixture_meV_per_atom": 5}, "structure": {"cell": {"a": 7.845, "b": 13.589, "c": 8.835, "beta": 107.24}, "sites": [["Rb", "2a", 0, 0, 0], ["Rb", "4g", 0, 0.3354, 0], ["Pm", "2d", 0, 0.5, 0.5], ["Sb", "4h", 0, 0.1669, 0.5], ["Te", "4i", 0.2266, 0, 0.7008], ["Te", "8j", 0.2375, 0.3298, 0.7017]], "relaxed_in": "r²SCAN+rVV10", "before_relaxation": {"source": "a calculated one from the Alexandria database", "space_group": "C2/m", "cell": {"a": 7.945, "b": 13.763, "c": 8.947, "beta": 107.23}, "sites": [["Rb", "2a", 0, 0, 0], ["Rb", "4g", 0, 0.3343, 0], ["Pm", "2d", 0, 0.5, 0.5], ["Sb", "4h", 0, 0.1668, 0.5], ["Te", "4i", 0.2264, 0, 0.6981], ["Te", "8j", 0.236, 0.3301, 0.6983]]}}, "notes_on_the_results": {"notes": ["Through its 6 Te, Pm shares edges with 6 Sb. Through its 6 Te, Sb shares edges with 3 Pm and 3 Sb. That count leaves out Rb.", "No moments survive from a start with parallel spins.", "The band gap is indirect, from the zone-boundary point k = (0, 1, 0.5) to the zone-boundary point k = (0, 0, 0.5). The least direct gap lies at the zone-boundary point k = (0, 0, 0.5). The calculation leaves out spin–orbit coupling, which may narrow its gap. In our tests on 257 tellurides, it took 0.2 eV off the gap in the median, and up to 0.6. Here k is in the reciprocal axes of the conventional cell.", "A further run with spin–orbit coupling gave no result, since in it the electrons did not reach self-consistency."], "on_the_method": {"known_error": "On compounds with a large volume per atom in our tests, it missed measured formation enthalpies by 0.06 eV per atom and volumes by 1.7% on average. Its competing phases and elements may have used any of our builds. Put on one zero, their energies agreed within 0.13 meV per atom in nine of ten, but about one magnetic run in fifty ended in another state."}}, "run_times": {"relaxation_and_ground_state": ["The learned potential PET-OMat, first guess at the structure, which DFT may not use (12 atoms): 10 s on 4 vCPUs (AMD EPYC).", "Our DFT code, r²SCAN+rVV10 single point (12 atoms, 3×3×3 k-mesh, spin-polarised): 40 s on 4 vCPUs (Intel Xeon).", "Our DFT code, r²SCAN+rVV10 relaxation, 2 runs (12 atoms): 6 s (100 k-points, 2 steps) and 12 s (3×3×3 k-mesh, 6 steps) on 16 vCPUs.", "Our DFT code, r²SCAN+rVV10 single point with band energies, 2 runs (12 atoms, 3×3×3 k-mesh): 13 s (bands at 66 k-points) and 14 s (bands at 67 k-points) on 16 vCPUs (Intel Xeon)."]}}